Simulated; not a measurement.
{"formula": "TiNi15Zn4", "space_group": "P4/mmm", "property": "orbital make-up of the electronic states", "method": {"name": "r²SCAN, with Löwdin's projections of the states", "program": "our DFT code", "known_error": "In our tests on 61 crystals, our DFT code and VASP agreed within 0.05 eV on a centre and 1 point on a share nine times in ten, but another choice of orbitals often changes a share by 10 to 60% of itself, and typically moves a centre by 0.1 eV, or by 0.3 for an early metal's d and 0.7 for a metal's p."}, "notes": ["Our DFT code projects the states on free atoms' orbitals, made orthogonal by Löwdin's method, and our own script averages over energy, so counts and shares are approximate.", "A shell's centre is the mean energy of the middle 80% of its filled states, over all its element's atoms, and its marks are the means around their 10% and 90% points. Its count includes its share of the bonds, so a formally empty shell has one too.", "In our tests against measurement (in arXiv:1505.05245 and arXiv:2007.11150), r²SCAN put the d states of Zn and Cd 1.6 to 3.2 eV too high.", "Energies are from the Fermi level, and states are counted down to −12 eV, or −17 for Ti 3d and Zn 3d. A shell may have gaps between its marks, so its centre is a mean and needn't be a level. Weight in a distant band can pull a mark far out, and the centre too.", "Densities of states are of both spins, and are converged to about 5%, except beside narrow peaks and in dips. Those at the Fermi level are averaged over about 0.1 eV, so beside a steep edge they take in its tail.", "The rest of the states lies in shells that aren't named, such as most elements' outer s, or in no orbital, as between the atoms. Most metals' empty p shells aren't projected on, so their neighbours' counts and shares take in part of that weight.", "The remaining notes are on the crystal's structure and ground state.", "r²SCAN can give a metal moments that are too large, or that the real one lacks, and can choose the wrong order."], "caution": "The crystal's structure or ground state is in some doubt; see the notes after the results.", "values": {"filled_shells": {"Ti 3d": {"electrons_per_atom": 3.0, "centre_eV": -2.71, "lower_mark_eV": -4.5, "upper_mark_eV": -0.8}, "Ni 3d": {"electrons_per_atom": 8.9, "centre_eV": -1.93, "lower_mark_eV": -3.7, "upper_mark_eV": -0.6}, "Zn 3d": {"electrons_per_atom": 10.0, "centre_eV": -7.25, "lower_mark_eV": -7.5, "upper_mark_eV": -6.5}}, "states_at_the_fermi_level_per_eV_per_atom": 0.61, "mean_states_per_eV_per_atom_in_ranges_from_the_fermi_level": {"−1.5 to 0 eV": 1.95, "−0.3 to 0 eV": 0.73, "0 to 0.3 eV": 0.61, "0 to 1.5 eV": 0.49}, "shares_at_the_fermi_level_percent": {"Ni 3d": 78, "Ti 3d": 3, "Zn 3d": 1, "the rest": 18}, "states_at_the_fermi_level_per_eV_per_atom_of_its_element": {"Ti 3d": 0.35, "Ni 3d": 0.64, "Zn 3d": 0.02}}, "structure": {"cell": {"a": 3.545, "c": 17.652}, "sites": [["Ti", "1a", 0, 0, 0], ["Ni", "1c", 0.5, 0.5, 0], ["Ni", "2e", 0, 0.5, 0.5], ["Ni", "2h", 0.5, 0.5, 0.201], ["Ni", "2h", 0.5, 0.5, 0.4006], ["Ni", "4i", 0, 0.5, 0.1014], ["Ni", "4i", 0, 0.5, 0.3008], ["Zn", "2g", 0, 0, 0.2019], ["Zn", "2g", 0, 0, 0.4004]], "relaxed_in": "r²SCAN", "starting_structure": "a calculated one from the Alexandria database"}, "ground_state": {"method": "r²SCAN", "program": "our DFT code", "energy_above_hull_meV_per_atom": 13, "magnetic_order": "ferromagnetic", "kind_of_order_is_decided_in_this_method": false}, "notes_on_the_results": {"notes": ["Within 1.5 eV of the Fermi level the density of states, per eV and atom and averaged over about 0.1 eV, is highest (2.86) at −1.30 eV. Within 1.5 eV of the Fermi level it is lowest (0.30) at +0.80 eV.", "The remaining notes are on the crystal's structure and ground state.", "The magnetic order is undecided, since the lowest states are too close to rank with confidence."]}, "run_times": {"this_property": ["Our DFT code, r²SCAN single point with density of states (20 atoms, 300 k-points, 1,444-point k-mesh for the density of states, spin-polarised): 3.2 min on 16 vCPUs (Intel Xeon)."]}}